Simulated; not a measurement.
{"formula": "Hg2TeSe", "space_group": "I-42d", "property": "surface energy and work function", "of": {"face": "(1 0 1)", "termination": "half a plane of Hg, with Se at 0.71 Å beneath it as cut"}, "method": {"name": "r²SCAN+rVV10 on a slab", "program": "dft"}, "notes": ["The cut leaves half of one plane on each side, and a face that ends in a whole plane can have very different values.", "The cut breaks 6.7 Hg–Se (2.67 Å) and 2.2 Hg–Te (2.82 Å) bonds per nm², for the two new faces together.", "The slab is bare and stoichiometric. A learned potential (PET-OMat) chose its cut and starting positions, from which r²SCAN+rVV10 relaxed it.", "The values leave out spin–orbit coupling."], "caution": "Some of these results are doubtful; see the notes after them.", "structure": {"cell": {"a": 6.335, "c": 12.662}, "sites": [["Hg", "8d", 0.2696, 0.25, 0.125], ["Te", "4a", 0, 0, 0], ["Se", "4b", 0, 0, 0.5]], "relaxed_in": "r²SCAN+rVV10", "starting_structure": "a calculated one from the Alexandria database", "slab": {"atoms": 48, "thickness_A": 17.0, "surface_cell": {"a": 6.34, "b": 14.16, "gamma": 90.0}}}, "values": {"surface_energy_J_per_m2": null, "work_function_eV": null}, "ground_state": {"method": "r²SCAN+rVV10", "program": "dft", "energy_above_hull_meV_per_atom": 17, "magnetic_order": "none"}, "notes_on_the_results": {"notes": ["More than 3.5 Å below the face, neighbouring atoms move 0.5 Å against each other as the slab relaxes, so it may no longer be a piece of this crystal. So its figures are unreliable, and none is given as a value.", "The remaining notes are on the crystal's structure and ground state.", "The ground state's bands, in r²SCAN+rVV10, touch or overlap only slightly, and that functional can close a real gap."], "on_the_method": {"known_error": "None applies, since it gives no value."}}, "run_times": {"this_property": ["The learned potential PET-OMat, first guess at the structure, which DFT may not use (8 atoms): 7 s on 4 vCPUs (Intel Xeon).", "The learned potential PET-OMat, screening and relaxations of candidate slabs, 3 runs (at most 112 atoms): from 35 s (1 face) to 4.5 min (13 faces) on 16 vCPUs, summing to 6.2 min.", "r²SCAN+rVV10 relaxation in a fixed cell, 4 runs (cell with vacuum): from 70 s (16 atoms, 36 k-points, 10 steps) to 4.5 min (48 atoms, 18 k-points, 8 steps) on 16 vCPUs (AMD EPYC), summing to 10 min.", "r²SCAN+rVV10 single point, 7 runs: from 28 s (8 atoms, 735 k-points) to 2.4 min (48 atoms, 36 k-points, cell with vacuum) on 16 vCPUs (AMD EPYC), summing to 8.6 min.", "Together these used 6.8 vCPU-hours.", "These runs were for 4 cuts of its faces together."]}}